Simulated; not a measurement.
{"formula": "CuZnMo2O8", "space_group": "P1", "property": "band gap and magnetic moments under pressure", "method": {"name": "r²SCAN, from cells of slightly less and more volume with the shape and atoms relaxed, at 0 K", "program": "dft", "known_error": "In our tests of r²SCAN on nine mostly stiff crystals without moments, the gap's dE/d ln V was on average 1.0 eV from the measured one and its dE/dP 7 meV per GPa, though a soft crystal's error per GPa can be many times that, and those tests say nothing of a magnet's slopes."}, "notes": ["The remaining notes are on the crystal's structure and ground state.", "r²SCAN can choose the wrong magnetic order, or give one to a crystal that really has none."], "caution": "Some of these results are doubtful; see the notes after them.", "structure": {"cell": {"a": 6.834, "b": 8.386, "c": 9.81, "alpha": 99.71, "beta": 106.28, "gamma": 101.08}, "sites": [["Cu", "1a", 0, 0, 0], ["Cu", "1a", 0.2222, 0.6141, 0.5981], ["Cu", "1a", 0.7111, 1.0037, 0.4153], ["Zn", "1a", 0.4297, 0.2012, 0.2217], ["Zn", "1a", 0.5005, 0.4142, 0.7925], ["Zn", "1a", 0.9315, 0.616, 0.0175], ["Mo", "1a", 0.1659, 0.9187, 0.3513], ["Mo", "1a", 0.4447, 0.0045, 0.8838], ["Mo", "1a", 0.4891, 0.6103, 0.1346], ["Mo", "1a", 0.7714, 0.7009, 0.6723], ["Mo", "1a", 0.9533, 0.3063, 0.7436], ["Mo", "1a", 0.9768, 0.3147, 0.263], ["O", "1a", 0.0153, 0.0284, 0.4326], ["O", "1a", -0.0038, 0.1632, 0.8481], ["O", "1a", 0.0153, 0.8282, 0.1652], ["O", "1a", 0.1091, 0.1735, 0.1816], ["O", "1a", 0.1376, 0.4188, 0.4405], ["O", "1a", 0.2033, 0.4169, 0.7456], ["O", "1a", 0.2189, 0.7616, 0.4369], ["O", "1a", 0.2343, 0.6175, 0.0436], ["O", "1a", 0.3147, 0.0355, 0.0206], ["O", "1a", 0.3126, 0.8166, 0.7514], ["O", "1a", 0.4199, 0.0487, 0.3606], ["O", "1a", 0.4595, 0.176, 0.8016], ["O", "1a", 0.4733, 0.4394, 0.218], ["O", "1a", 0.5138, 0.5718, 0.6534], ["O", "1a", 0.6215, 0.7993, 0.2663], ["O", "1a", 0.6101, 0.5766, 0.994], ["O", "1a", 0.7014, -0.0024, 0.9742], ["O", "1a", 0.7243, 0.8601, 0.5892], ["O", "1a", 0.7295, 0.2028, 0.2615], ["O", "1a", 0.7923, 0.2012, 0.5662], ["O", "1a", 0.8166, 0.4468, 0.8216], ["O", "1a", 0.9187, 0.7899, 0.8637], ["O", "1a", 0.932, 0.4593, 0.1584], ["O", "1a", 0.9193, 0.5924, 0.5876]], "relaxed_in": "r²SCAN", "starting_structure": "a calculated one from the Materials Project"}, "values": {"gap_slope_with_pressure_meV_per_GPa": null, "gap_slope_with_log_volume_eV": null, "least_direct_gap_slope_with_log_volume_eV": 3.39, "log_moment_slope_with_log_volume": 0.15, "hydrostatic_bulk_modulus_GPa": 61.3}, "ground_state": {"method": "r²SCAN", "program": "dft", "energy_above_hull_meV_per_atom": 16, "band_gap_eV": 0.98, "magnetic_order": "ferromagnetic", "kind_of_order_is_decided_in_this_method": false}, "notes_on_the_results": {"notes": ["With 2% less and more volume (steps of 0.02 in ln V), and the shape and atoms relaxed, in the same magnetic order, the pressure changes by +1.25 and −1.20 GPa, which is a bulk modulus of 61.3 GPa. Each 1% of volume changes a by 0.07%, b by 0.39% and c by 0.61%, and the angles too.", "The r²SCAN gap changes by −62 meV when squeezed and by +75 meV when stretched. Those make no single slope. The squeezed side alone gives a dE/d ln V of 3.11 eV and the stretched side 3.77, and neither counts as a result.", "The least direct gap changes by −65 meV when squeezed and by +70 meV when stretched, so its dE/d ln V is 3.39 eV and its dE/dP is −55.4 meV per GPa.", "The integral of the spin density's size, which is 0.09 μB per atom, changes by −0.32% when squeezed and by +0.28% when stretched, so d ln m/d ln V is 0.15. The net moment doesn't change.", "The remaining notes are on the crystal's structure and ground state.", "The magnetic order is undecided, since the lowest states are too close to rank with confidence.", "The gap depends on the order: in r²SCAN and on the same k-points, another state, with opposed spins and no net moment, has a gap that is 0.10 eV wider.", "Without a U, the gap in r²SCAN of a compound with moments on an open d shell can be several times too narrow."]}, "run_times": {"this_property": ["r²SCAN relaxation in a fixed cell, 11 runs (36 atoms, 96 k-points, spin-polarised): from 3.2 min (6 steps) to 15 min (8 steps) on 16 vCPUs, summing to 1.7 h.", "r²SCAN single point with band energies, 3 runs (36 atoms, 96 k-points, bands at 84 k-points, spin-polarised): 3.3 to 4.0 min each on 16 vCPUs (Intel Xeon), summing to 11 min.", "Together these used 30 vCPU-hours."]}}